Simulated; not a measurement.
{"formula": "Ge4Te3Se", "space_group": "R3m", "property": "Seebeck coefficient against doping and temperature", "of": {"carriers": "holes"}, "method": {"name": "Boltzmann equation at a constant relaxation time, on HSE06's bands with spin–orbit coupling, as our own script fitted them to its levels and r²SCAN's", "program": "The DFT code and BoltzTraP2 26.3.1", "known_error": "In our tests on 16 doped crystals with gaps under 1 eV in r²SCAN, it missed 66 measured coefficients by 20 μV/K in the median, and nine in ten by under 70."}, "notes": ["BoltzTraP2 interpolated the bands from 639 k-points that symmetry leaves distinct, and misses further points near the edges by about 3 meV.", "Each mass is that of one parabolic band with as many holes and the same conductivity or Seebeck coefficient. Those are of the holes alone, and count the undoped crystal's own among them.", "The values without an axis are for grains of all orientations side by side.", "While one sign of carrier conducts, the coefficient depends on how the relaxation time changes with energy, and not on its length. The second set of values has scattering in proportion to the density of states, which in doped crystals missed measurements by more, nearly always falling short, and sometimes had the wrong sign.", "The highest power factor is sought among the dopings of 10¹⁷ to 10²¹ per cm³ that give the coefficient the carriers' own sign, and leave the Fermi level within 0.5 eV of the gap.", "Doping only moves the Fermi level in the static crystal's bands, which is crude at 10²¹ per cm³. Phonon drag and polarons are left out, and whether the crystal can be so doped or so heated isn't calculated.", "The remaining notes are on the crystal's structure and ground state.", "The ground state's two gaps alone don't show whether spin–orbit coupling has inverted the bands."], "caution": "Some of these results are doubtful; see the notes after them.", "structure": {"cell": {"a": 8.236, "c": 10.785}, "sites": [["Ge", "3a", 0, 0, 0], ["Ge", "9b", 0.1575, 0.8425, 0.3335], ["Te", "9b", 0.1664, 0.8336, 0.802], ["Se", "3a", 0, 0, 0.4559]], "relaxed_in": "r²SCAN+rVV10", "starting_structure": "an ordered model of a disordered alloy, made by putting other elements into a structure from the Materials Project or the Crystallography Open Database and relaxing it with the learned potential PET-OMat"}, "values": {"net_doping_per_cm3": [1e+18, 1e+19, 1e+20, 1e+21], "seebeck_coefficient_microvolt_per_K": {"300 K": [510, 313, 132, 33], "600 K": [349, 394, 210, 61], "900 K": [154, 306, 254, 87]}, "seebeck_coefficient_with_scattering_by_density_of_states_microvolt_per_K": {"300 K": [462, 268, 103, 16], "600 K": [41, 333, 164, 30], "900 K": [-95, 90, 199, 46]}, "seebeck_coefficient_by_axis_microvolt_per_K": {"a": {"300 K": [514, 318, 136, 33], "600 K": [416, 399, 212, 61], "900 K": [217, 338, 256, 85]}, "c": {"300 K": [496, 300, 120, 34], "600 K": [183, 377, 202, 64], "900 K": [11, 214, 250, 93]}}, "conductivity_over_relaxation_time_1e18_per_ohm_m_s": {"300 K": [0.12, 1.2, 11, 98], "600 K": [0.21, 1.1, 11, 92], "900 K": [1.1, 1.6, 10, 86]}, "conductivity_over_relaxation_time_by_axis_1e18_per_ohm_m_s": {"a": {"300 K": [0.13, 1.3, 13, 120], "600 K": [0.22, 1.3, 13, 110], "900 K": [1.2, 1.7, 12, 100]}, "c": {"300 K": [0.092, 0.91, 8.0, 63], "600 K": [0.18, 0.79, 7.3, 60], "900 K": [1.0, 1.2, 6.8, 56]}}, "undoped_seebeck_coefficient_microvolt_per_K": {"300 K": 201, "600 K": 151, "900 K": 127}, "undoped_seebeck_coefficient_with_scattering_by_density_of_states_microvolt_per_K": {"300 K": -299, "600 K": -172, "900 K": -114}, "undoped_seebeck_coefficient_by_axis_microvolt_per_K": {"a": {"300 K": 476, "600 K": 260, "900 K": 193}, "c": {"300 K": -186, "600 K": -53, "900 K": -16}}, "undoped_conductivity_over_relaxation_time_1e18_per_ohm_m_s": {"300 K": 0.0011, "600 K": 0.17, "900 K": 1.1}, "undoped_conductivity_over_relaxation_time_by_axis_1e18_per_ohm_m_s": {"a": {"300 K": 0.001, "600 K": 0.16, "900 K": 1.1}, "c": {"300 K": 0.0014, "600 K": 0.17, "900 K": 1.0}}, "undoped_carriers_of_each_sign_per_cm3": {"300 K": 5500000000000000.0, "600 K": 8.7e+17, "900 K": 6.1e+18}, "fermi_level_below_the_valence_band_top_eV": {"300 K": [-0.09, -0.03, 0.06, 0.29], "600 K": [-0.21, -0.11, 0.02, 0.28], "900 K": [-0.25, -0.2, -0.03, 0.26]}, "conductivity_mass_in_electron_masses": {"300 K": [0.24, 0.24, 0.25, 0.29], "600 K": [0.25, 0.25, 0.26, 0.31], "900 K": [0.27, 0.27, 0.28, 0.33]}, "seebeck_mass_in_electron_masses": {"300 K": [1.1, 1.1, 1.1, 1.1], "600 K": [1.1, 1.1, 1.1, 1.0], "900 K": [1.1, 1.1, 1.1, 1.0]}, "highest_power_factor_over_relaxation_time_1e10_W_per_m_K2_s": {"300 K": 20, "600 K": 54, "900 K": 86}, "doping_at_that_power_factor_per_cm3": {"300 K": 8e+19, "600 K": 3e+20, "900 K": 4e+20}, "seebeck_coefficient_at_that_power_factor_microvolt_per_K": {"300 K": 148, "600 K": 138, "900 K": 155}, "gap_of_these_bands_eV": 0.42}, "ground_state": {"method": "r²SCAN+rVV10", "program": "dft", "energy_above_hull_meV_per_atom": 47, "magnetic_order": "none"}, "notes_on_the_results": {"notes": ["The bands are r²SCAN's, corrected by a fit to HSE06's own levels at 36 k-points. Near the edges the fit misses a point that is left out of it by about 8 meV, on average.", "The bands have a gap of 0.42 eV, against a gap of 0.29 eV in r²SCAN with spin–orbit coupling. HSE06 was made self-consistent on a thin k-mesh, which can widen a narrow gap by about 0.05 eV.", "Within 0.3 eV of their top, the valence bands have maxima at a point near k = (0.03, 0.27, 0.87) (6 valleys, with one spin), at a point near k = (0, 0.87, 0.53) (6 valleys, with one spin, 0.02 eV lower), at the zone-boundary point k = (0, 0, 1.5) (one valley, 0.03 eV lower), at a point near k = (0, 0.32, 0.83) (6 valleys, with one spin, 0.13 eV lower) and further off at other points. Here k is in the reciprocal axes of the conventional cell. Valleys with a barrier of under 15 meV between them count as one. Where the coupling parts the spins, a valley that is named for a point may lie beside it.", "The undoped crystal's own electrons and holes change the coefficient by 10 μV/K or more up to 10¹⁸ per cm³ at 600 K and up to 10¹⁹ at 900 K, and the second set's often at heavier doping and lower temperature too. Those values hang on the gap, and on giving electrons and holes the same relaxation time.", "The undoped values hang on the gap, and the coefficient above all on the assumption that electrons and holes have the same relaxation time. At 300, 600 and 900 K the two sets disagree even in its sign, so the bands alone don't settle it. At 300 K they hold only for a perfect crystal, since a real one's defects can outnumber so few carriers.", "The remaining notes are on the crystal's structure and ground state.", "In r²SCAN+rVV10, a gap as narrow as this crystal's is often half the real one, or less."]}, "run_times": {"this_property": ["r²SCAN single point, 2 runs (8 atoms): 6 s (54 k-points) and 7 s (196 k-points) on 4 vCPUs (AMD EPYC).", "r²SCAN single point with band energies, 3 runs (8 atoms, 108 k-points): from 9 s (bands at 28 k-points) to 20 s (bands at 101 k-points) on 4 vCPUs (AMD EPYC), summing to 40 s.", "r²SCAN+SOC single point with band energies, 12 runs (8 atoms, 108 k-points): from 7 s (bands at 6 k-points) to 42 s (bands at 90 k-points) on 16 vCPUs (AMD EPYC), summing to 5.0 min.", "Gaussian-process model of a hybrid's correction to the bands, 3 runs: 3 to 4 s each on 4 vCPUs (AMD EPYC), summing to 10 s.", "HSE06+SOC single point with band energies, 2 runs (8 atoms, 3×3×3 k-mesh, light settings): 3.2 min (bands at 12 k-points) and 4.0 min (bands at 18 k-points) on 16 vCPUs (AMD EPYC).", "BoltzTraP2, band interpolation and Boltzmann transport (8 atoms, 24 bands, 639 irreducible k-points): 26 s on 4 vCPUs (AMD EPYC).", "BoltzTraP2, band interpolation and search for valleys (8 atoms, 24 bands, 639 irreducible k-points): 22 s on 4 vCPUs (AMD EPYC).", "Together these used 3.4 vCPU-hours."]}}